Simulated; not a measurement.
{"formula": "TbB4", "space_group": "P4/mbm", "property": "plasma frequency and Fermi velocity", "method": {"name": "r²SCAN", "program": "Our DFT code and BoltzTraP2 26.3.1", "known_error": "In our tests on 28 metals, its plasma frequencies missed the measured ones by 13% in the median and were mostly too high, most of all in the magnets Fe and FeSn, at 1.7 and 2.6 times the measured."}, "notes": ["BoltzTraP2 interpolated the bands from 672 irreducible k-points. The sums over the Fermi surface are at 300 K, without spin–orbit coupling. The plasma frequency is Drude's, unscreened. All electrons are taken to have one mean free path λ, which isn't calculated. Correlations that make electrons heavier are left out.", "The remaining notes are on the crystal's structure and ground state.", "Tb is calculated as trivalent, with its 4f electrons held in the core, so their moment and levels are left out. Its PAW file is pslibrary's, regenerated with an added f projector that was set by agreement with VASP."], "values": {"plasma_frequency_eV": 3.29, "rms_fermi_velocity_1e5_m_per_s": 6.67, "resistivity_times_mean_free_path_1e-16_ohm_m2": 32.0, "lowest_plasma_frequency_eV": 2.9, "highest_plasma_frequency_eV": 3.96, "resistivity_times_mean_free_path_along_best_axis_1e-16_ohm_m2": 22.1, "resistivity_times_mean_free_path_along_worst_axis_1e-16_ohm_m2": 41.1}, "structure": {"cell": {"a": 7.11, "c": 4.025}, "sites": [["Tb", "4g", 0.1821, 0.6821, 0], ["B", "4e", 0, 0, 0.2033], ["B", "4h", 0.4126, 0.9126, 0.5], ["B", "8j", 0.0387, 0.1756, 0.5]], "relaxed_in": "r²SCAN", "starting_structure": "a measured one from the Crystallography Open Database"}, "ground_state": {"method": "r²SCAN", "program": "our DFT code", "energy_above_hull_meV_per_atom": 0, "magnetic_order_without_4f_moments": "none"}, "notes_on_the_results": {"notes": ["The plasma frequency is 2.90 eV in the ab plane and 3.96 along c, with a root mean square of 3.29. On their own k-mesh, these sums have 0.095 states per eV and atom at the Fermi level.", "The resistivity times λ is 41.1 × 10⁻¹⁶ Ω m² in the ab plane and 22.1 along c, with a harmonic mean of 32.0."]}, "run_times": {"this_property": ["Our DFT code, r²SCAN single point with band energies, 7 runs (20 atoms, 216 k-points): from 5 s (bands at 48 k-points) to 27 s (bands at 672 k-points) on 16 vCPUs (AMD EPYC), summing to 1.8 min.", "BoltzTraP2, band interpolation and Boltzmann transport, 4 runs (20 atoms, 4 bands): from 5 s (48 irreducible k-points) to 8 s (672 irreducible k-points) on 4 vCPUs (AMD EPYC), summing to 24 s.", "Together these used 30 vCPU-minutes."]}}